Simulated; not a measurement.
{"step": "N• + H₂ → N–H + H", "site": "a dangling bond on N, backed by three Si", "place": "5.2 Å into the amorphous Si₃N₄ from interface 1, Si(111) under Si₃N₄", "stack": "Si₃N₄ on Si(111)", "series": ["the step X• + H₂ → X–H + H (X is the site's own atom), at the dangling bonds in a stack of Si₃N₄ on Si(111)"], "model": "The clean cell has 280 atoms and is 11.5 × 13.3 Å in the plane. It repeats 15 Å of Si and 12 Å of amorphous Si₃N₄, with no vacuum. In the plane the Si has r²SCAN's lattice constant (a = 5.444 Å). The film is one small network of about 2.8 g/cm³, which stands in for the glass. 15% of its atoms are H, which its band edges and permittivity leave out. The channel's atoms with one, two and three bonds to N number 11, 0 and 0 at interface 1, and 11, 0 and 0 at interface 2. The cell has one twofold N atom and one fourfold N atom. The cell is one of 48 networks that were annealed by switching bonds under a model of springs, with 25 H atoms on chosen sorts of site. The learned potential PET-MAD relaxed the lowest, and r²SCAN chose among eight for a low energy, a clean gap, a small field in the channel and a usual density. The cell was aged until 47 anneals and pushes with PET-MAD proposed nothing that r²SCAN put 0.01 eV lower. r²SCAN then relaxed its atoms and its period. A real interface has many local structures, and this is only one.", "method": "Plane-wave PAW DFT in our DFT code, with waves that fade out about a cutoff of 510 eV and end at 561, the one k-point (¼, ¼, ¼) and 0.01 eV of Gaussian smearing. A model of springs sketched routes for this step, with its possible partners and the sides from which they meet. A learned potential followed those, and proposed 2 routes. The meta-GGA r²SCAN took a single point at each one's top, and relaxed the ends of each, with all atoms free in a fixed lattice. It ran a climbing-image nudged elastic band of five inner images on 1 of them. The screened hybrid HSE06 then relaxed that route's ends and band again. The values in the double range-separated hybrid HISS and the long-range corrected hybrid LC-ωPBE are single points on HSE06's structures. The values in r²SCAN+rVV10 and the GGA RPBE are single points on r²SCAN's structures. The periodic images of each stage's fitted dipole are removed by this study's own model of layered dielectrics. Every functional's start, top and end were solved with a search for lower electronic states. This is one step at one site of one model, and another mechanism can be lower. The energies have no vibrations, tunnelling or temperature.", "known_errors": "Against 10 measured activation energies of H₂'s reaction with dangling bonds and of the H's loss, with zero-point terms, HSE06 was 0.35 eV off on average (16% of their size). That missed our marks, but beat predicting no change between like cases. The others' mean misses were: HISS 0.36 eV (17%), r²SCAN 0.39 eV (18%). At the Si and Ge of a channel, its barriers counted from H₂ in the gas were on average 0.33 eV too low (21%), and its energies to free an H atom 0.48 eV too high (18%). Some of the measured barriers count from H₂ dissolved in the oxide, which could move that first error by 0.1 eV (6%) either way. Those are all in Si, SiGe, SiC or SiO₂, and no other material's, passivant's or step's energy was checked. In 162 cases drawn at random, a wider search from another seed found a top over 0.1 eV lower in r²SCAN for 11, by up to 1.05 eV (65% of its barrier). In 124 cases, VASP's r²SCAN barrier on the same structures differed by 0.01 eV on average (0.9%).", "notes": ["In HSE06, HISS, r²SCAN, r²SCAN+rVV10 and RPBE the start has a hole in the stack's own bands, or on atoms further from the site. Its energy then may depend on this thin cell, so no barrier or reaction energy uses it.", "In LC-ωPBE the start has spin or a change of bonds elsewhere in the stack. Its energy then depends on this thin cell, so no barrier or reaction energy uses it."], "conventions": "The reaction energy is the end's less the start's. Each is this route's own local minimum, with the reactants or the products side by side, and their lowest form can lie well under it. Atoms keep their numbers in the clean stack, but for added ones and the site's own H, which follow those, and z runs across the layers. Each near atom is given in one periodic image, so a bond may cross the cell's edge. An IAO charge is an atom's charge in our DFT code's intrinsic atomic orbitals.", "bonds_in_HSE06": {"broken": ["H281–H282"], "formed": ["N133–H281"]}, "reverse_barrier_eV": {"HSE06": 0.32, "HISS": 0.52, "LC-ωPBE": 0.56, "r²SCAN": 0.18, "r²SCAN+rVV10": 0.2, "RPBE": 0.0}, "eV over the neutral passivated site alone and a free H atom": {"top": {"HSE06": 0.54, "HISS": 0.73, "LC-ωPBE": 0.78, "r²SCAN": 0.21, "r²SCAN+rVV10": 0.14, "RPBE": 0.35}, "end": {"HSE06": 0.22, "HISS": 0.22, "LC-ωPBE": 0.22, "r²SCAN": 0.03, "r²SCAN+rVV10": -0.06, "RPBE": 0.35}}, "paths": {"HSE06": {"distance_along_it_angstrom": [0.0, 0.92, 1.87, 2.7, 3.32, 4.15, 5.21], "uncorrected_energy_eV": [0.0, 0.08, 0.45, 0.46, 0.86, 0.59, 0.54], "lengths_angstrom": {"N133–H281": [2.24, 2.06, 1.76, 1.07, 1.02, 1.02, 1.02], "H281–H282": [0.74, 0.74, 0.77, 1.35, 1.9, 1.99, 2.16]}}, "r²SCAN": {"distance_along_it_angstrom": [0.0, 0.95, 1.83, 2.74, 3.45, 4.23, 5.27], "uncorrected_energy_eV": [0.0, 0.09, 0.48, 0.45, 0.98, 0.85, 0.8], "lengths_angstrom": {"N133–H281": [2.23, 2.05, 1.75, 1.05, 1.03, 1.03, 1.03], "H281–H282": [0.74, 0.74, 0.76, 1.47, 2.03, 2.0, 2.14]}}}, "hydrogen's_vibrations_in_r²SCAN": {"moving_atoms_with_all_others_held": ["H281", "H282"], "harmonic_modes_per_cm": {"start": [320, 547, 578, 661, 757, 4391], "top": ["545i", 735, 938, 999, 1038, 3215], "end": [280, 391, 597, 1001, 1102, 3202]}, "zero_point_energy_to_add_eV": {"barrier": {"H": -0.02, "D": -0.014}, "reverse_barrier": {"H": 0.022, "D": 0.015}, "reaction_energy": {"H": -0.042, "D": -0.03}}}, "rates": {"about": "Estimates as (kT/h) exp(−barrier/kT), with any zero-point term above, and with no entropy or tunnelling. They are for atoms that already lie as at that end, so the supply of a reactant isn't in them. A barrier under 0.15 eV has none, nor has a path with no top between its ends, or an end that is held or that lies over a dip. The isotope ratio is from the harmonic partition functions of the modes above. An error of 0.1 eV is a factor of 18 at 125 °C, and of 6 at 400 °C.", "reverse at 125 °C": {"log10_per_second": {"HSE06": 8.6, "HISS": 6.1, "LC-ωPBE": 5.6, "r²SCAN": 10.4, "r²SCAN+rVV10": 10.1}, "spread_in_decades": 4.8, "rate_over_that_with_D_for_every_moving_H": 1.2}, "reverse at 400 °C": {"log10_per_second": {"HSE06": 10.6, "HISS": 9.1, "LC-ωPBE": 8.8, "r²SCAN": 11.6, "r²SCAN+rVV10": 11.5}, "spread_in_decades": 2.8, "rate_over_that_with_D_for_every_moving_H": 1.3}}, "electrons_in_HSE06": {"gap of Si, eV": 1.13, "start": {"iao_charges": {"H281": 0.02, "H282": -0.02, "N133": -1.11}, "hirshfeld_spins": {"Si114": 0.03, "Si115": 0.03, "Si105": 0.03, "Si97": 0.02}}, "top": {"iao_charges": {"H281": 0.31, "H282": -0.13, "N133": -0.91}, "hirshfeld_spins": {"H282": 0.22, "N252": 0.11, "N274": 0.08, "Si193": 0.07}, "localised orbitals over the valence edge of Si": [{"eV": -0.19, "spin": "down", "filling": 0.05, "largest_shares": {"H282": 0.29, "N252": 0.1, "N274": 0.08, "N234": 0.06}}]}, "end": {"iao_charges": {"H281": 0.31, "H282": -0.01, "N133": -0.91}, "hirshfeld_spins": {"H282": 0.59}, "localised orbitals over the valence edge of Si": [{"eV": 1.6, "spin": "down", "filling": 0.0, "largest_shares": {"H282": 0.54}}]}}, "ends_in_HSE06": {"start": [{"atom": "H281", "bonds_angstrom": {"H282": 0.743}}, {"atom": "H282", "bonds_angstrom": {"H281": 0.743}}, {"atom": "N133", "bonds_angstrom": {"Si123": 1.719, "Si204": 1.77, "Si207": 1.776}, "bond_angles_degrees": [82.8, 108.1, 124.1]}], "end": [{"atom": "H281", "bonds_angstrom": {"N133": 1.024}}, {"atom": "H282", "bonds_angstrom": {}}, {"atom": "N133", "bonds_angstrom": {"H281": 1.024, "Si123": 1.821, "Si204": 1.87, "Si207": 1.875}, "bond_angles_degrees": [80.9, 105.8, 110.6, 114.1, 116.8, 122.8]}]}, "near_atoms_in_HSE06_angstrom": {"start": {"H282": [0.17, -1.47, -1.07], "Si193": [-0.7, 1.62, 0.61], "H281": [-0.42, -1.28, -0.65], "N252": [1.84, 0.61, -0.82], "N274": [-1.26, 0.26, 1.65], "N234": [-0.54, 1.77, -1.16], "Si209": [0.73, 0.95, -2.13], "N240": [-0.12, -2.27, 1.51], "N133": [-2.46, -0.58, -1.24], "Si214": [2.85, -0.7, -0.31], "N260": [-0.07, -0.19, -3.16], "N244": [2.21, -2.31, -0.57], "Si190": [1.37, -2.85, 0.81], "Si123": [-1.66, -0.93, -2.72], "H164": [-0.89, -3.02, -2.18], "Si207": [-3.52, 0.82, -1.51], "N279": [-3.71, 1.55, 0.03], "N163": [-1.29, -2.56, -2.98], "N248": [-1.57, -3.86, -0.2], "Si204": [-3.97, -1.34, -0.73], "H124": [-2.62, -0.56, -3.77], "N245": [-4.35, -1.04, 0.97], "N243": [-4.81, -0.25, -1.77]}, "top, those over 0.1 Å from the start": {"H282": [0.0, 0.0, 0.0], "Si193": [-0.64, 1.45, 0.58], "H281": [-1.78, -0.53, -0.39], "N274": [-1.35, 0.2, 1.75], "Si204": [-4.06, -1.36, -0.68], "H124": [-2.71, -0.48, -3.64]}, "end, those over 0.1 Å from the start": {"H282": [0.02, -1.41, -0.97], "H281": [-1.83, -0.49, -0.33], "N240": [-0.17, -2.2, 1.41], "Si204": [-4.07, -1.36, -0.68], "H124": [-2.68, -0.49, -3.61]}}, "run_times": ["r²SCAN relaxation in our DFT code (280 atoms): 68 s on 16 vCPUs (AMD EPYC).", "r²SCAN single point with a search for lower states in our DFT code, 5 runs (279 to 281 atoms): 126 to 596 s each on 16 vCPUs (AMD EPYC, Intel Xeon).", "sketches of the reaction's routes from a model of springs: 7 s on 2 vCPUs (AMD EPYC).", "searches for saddles and their ends with a learned potential, and not DFT (281 atoms): 63 s on one shared H100.", "r²SCAN single point in our DFT code, 2 runs (281 atoms): 141 to 207 s each on 16 vCPUs (Intel Xeon).", "r²SCAN relaxation of a reaction's end in our DFT code, 5 runs (279 to 281 atoms): 147 to 423 s each on 16 vCPUs (AMD EPYC, Intel Xeon).", "r²SCAN elastic band in our DFT code (281 atoms): 6,307 s on 16 vCPUs (Intel Xeon).", "HSE06 relaxation in our DFT code (280 atoms): 313 s on 16 vCPUs (AMD EPYC).", "HSE06 single point with a search for lower states in our DFT code, 5 runs (279 to 281 atoms): 30 to 82 s each on one H200.", "HSE06 relaxation of a reaction's end in our DFT code, 3 runs (279 to 281 atoms): 20 to 25 s each on one H200.", "HSE06 elastic band in our DFT code (281 atoms): 579 s on one H200.", "HISS single point with a search for lower states in our DFT code, 5 runs (279 to 281 atoms): 44 to 64 s each on one H200.", "RPBE single point with a search for lower states in our DFT code, 5 runs (279 to 281 atoms): 129 to 311 s each on 16 vCPUs (AMD EPYC, Intel Xeon).", "r²SCAN+rVV10 single point with a search for lower states in our DFT code, 5 runs (279 to 281 atoms): 141 to 407 s each on 16 vCPUs (AMD EPYC, Intel Xeon).", "LC-ωPBE single point with a search for lower states in our DFT code, 5 runs (279 to 281 atoms): 69 to 144 s each on one H200.", "r²SCAN displacements of hydrogen in our DFT code, 3 runs (281 atoms): 448 to 1,435 s each on 16 vCPUs (AMD EPYC, Intel Xeon)."]}